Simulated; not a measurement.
{"formula": "CaScSn", "space_group": "P4/nmm", "property": "electric field gradients and quadrupole couplings", "method": {"name": "r²SCAN", "program": "dft", "known_error": "In our tests on 74 crystals, none a known magnet or with a U, 83 quadrupole couplings lay typically 10% from the measured ones, but small ones can be far off, and in four salts with nearly degenerate d orbitals Fe's Mössbauer splittings were mostly 1.6 to 3 times too large."}, "notes": ["The gradients are for atoms at rest. Vzz is the tensor's principal value of largest size. A coupling is the size of eQVzz/h, for the isotope's tabulated quadrupole moment Q (Stone, IAEA, INDC(NDS)-0833, 2021).", "Spin–orbit coupling is left out, which can move the gradients at and beside Sn. In our tests it moved some heavy elements' by next to nothing, and Bi's in Bi₂Se₃ by over half.", "The gradients are those of the magnetic state, whose order, uneven filling of the orbitals or slight distortion can give a site a gradient or an asymmetry that the structure's symmetry forbids. Where it makes a site's atoms differ, the largest is given. An NQR line leaves out the hyperfine field of that order, which would split it.", "The remaining notes are on the crystal's structure and ground state.", "r²SCAN can give a metal moments that are too large, or that the real one lacks, and can choose the wrong order."], "caution": "Some of these results are doubtful; see the notes after them.", "values": {"sites": {"Ca": {"Vzz_1e21_V_per_m2": -0.79, "asymmetry": 0.0, "isotope": "43Ca", "quadrupole_coupling_size_MHz": 0.782, "highest_NQR_line_MHz": 0.168}, "Sc": {"Vzz_1e21_V_per_m2": 0.79, "asymmetry": 0.0, "Vzz_axis": "along c", "isotope": "45Sc", "quadrupole_coupling_size_MHz": 4.19, "highest_NQR_line_MHz": 0.898}, "Sn": {"Vzz_1e21_V_per_m2": 2.06, "asymmetry": 0.0}}}, "structure": {"origin_choice": 2, "cell": {"a": 4.634, "c": 8.002}, "sites": [["Ca", "2c", 0.25, 0.25, 0.3487], ["Sc", "2a", 0.75, 0.25, 0], ["Sn", "2c", 0.25, 0.25, 0.7594]], "relaxed_in": "r²SCAN", "starting_structure": "a calculated one from the Alexandria database"}, "ground_state": {"method": "r²SCAN", "program": "dft", "energy_above_hull_meV_per_atom": 12, "magnetic_order": "ferromagnetic"}, "notes_on_the_results": {"notes": ["At Ca and Sn, a coarser mesh of k-points may change the gradient by up to a quarter, or by 0.04 × 10²¹ V/m² where it is small."]}, "run_times": {"this_property": ["r²SCAN single point with electric field gradients, 2 runs (6 atoms, spin-polarised): 26 s (1,152 k-points) and 45 s (2,250 k-points) on 16 vCPUs (AMD EPYC)."]}}